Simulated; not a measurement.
{"material": "Cd(0001) on ReB₂(10−10) (rhenium diboride structure)", "family": "metal films on borides", "design": {"metal": "Cd(0001)", "substrate": "ReB2(10-10)"}, "interface": "Cd(0001) on ReB₂(10−10) (rhenium diboride structure)", "metal_structure": "hcp", "model": "A clean film on a clean face, at 0 K. It is strained to a common cell with at least six of its atoms to a layer, and never to a smaller one or a multiple of that, even where the two lattices match, so it usually meets the face at many different sites. The work of adhesion is the work to part them, or twice the metal's surface energy if that is less. The contact angle follows from it by the Young–Dupré equation.", "method": "r²SCAN+rVV10 with PAW at 450 eV, in the DFT code. The learned potential PET-MAD searched for the face's reconstruction and the film's placing, and DFT relaxed the lowest that it found, with the ceramic's lower half held and the film's outer layers rigid. There is no dipole correction. Each material's crystal and surface energy, and an insulator's band edges, were calculated once beforehand, and aren't among this design's timed runs.", "check_against_measurements": {"summary": "The work of adhesion was compared with published wetting, mostly read at second hand (Samsonov 1973, Passerone 2006 and 2007, and others). Nearly all is of liquid drops, whose works were divided by 0.78, the median ratio of the liquids' measured tensions to the calculated surface energies. On 18 pairs, changes were 1.21 J/m² off, against 1.36 for predicting none. All 18 were calculated to wet fully, though 13 were measured at over 90°, perhaps on oxidised faces. Each value is then twice the metal's surface energy, whatever the substrate. With one disputed pair, Cu on TiB₂, the method is no better than predicting no change. The height is unchecked. Those pairs are all on TiB₂, ZrB₂ and HfB₂, so the other borides are unchecked, as are films of Sb, Bi and compounds.", "properties": {"work of adhesion": {"bar": "missed, with an error in a change of 1.21 J/m² where at most 0.45 was allowed, and 55% of signs right where 80% were needed", "least_change_taken_as_resolved": "1.3 J/m²"}}}, "known_limit": "The work to part is the strained film's, while the metal's surface energy is the unstrained one. The contact angle, the cap on the work of adhesion and any interface energy therefore mix the two, and may be biased where the strain changes the film's area by over 5%, as it does in this cell. The size of that bias wasn't calculated.", "work_of_adhesion_J_per_m2": 0.92, "work_to_part_J_per_m2": 2.46, "work_to_part_before_sides_relax_J_per_m2": 2.64, "work_to_part_by_PET_MAD_J_per_m2": 1.89, "given_back_as_sides_relax_J_per_m2": {"film": 0.09, "ceramic": 0.09}, "contact_angle_degrees": 0, "metal_surface_energy_J_per_m2": 0.46, "ceramic_surface_energy_mean_of_both_faces_J_per_m2": 3.74, "first_layer_above_highest_ceramic_atom_angstrom": 2.22, "first_layer_to_nearest_ceramic_atom": {"Cd–Re": {"least_angstrom": 2.84, "mean_angstrom": 2.97, "film_atoms": 13, "film_atoms_near_the_least": 13, "near_means_within_angstrom": 0.35}, "Cd–B": {"least_angstrom": 2.38, "mean_angstrom": 2.68, "film_atoms": 13, "film_atoms_near_the_least": 8, "near_means_within_angstrom": 0.35}}, "in_the_top_angstrom_of_a_cell_of_the_bare_face": "2 Re and 4 B", "area_angstrom2": 108.0, "film_principal_strains": [0.0692, 0.0182], "angle_as_laid_between_film_shortest_in_plane_bond_and_face_shortest_repeat_degrees": 10.4, "k_mesh": [3, 2, 1], "crystals": ["ReB₂ is indexed in P63/mmc, with a = 2.897 Å, c = 7.457 Å, as DFT relaxed it. It started from the Crystallography Open Database's entry 2310090, which PET-MAD relaxed first."], "structure_relaxed_by_PET_MAD": {"cell_angstrom": [[2.897, 7.457, 0.0], [-11.589, 7.457, 0.0], [0.0, 0.0, 29.304]], "elements": ["Re", "Re", "Re", "Re", "Re", "B", "B", "B", "B", "B", "B", "B", "B", "B", "B", "Re", "Re", "Re", "Re", "Re", "B", "B", "B", "B", "B", "B", "B", "B", "B", "B", "Re", "Re", "Re", "Re", "Re", "B", "B", "B", "B", "B", "B", "B", "B", "B", "B", "Re", "Re", "Re", "Re", "Re", "B", "B", "B", "B", "B", "B", "B", "B", "B", "B", "Re", "Re", "Re", "Re", "Re", "B", "B", "B", "B", "B", "B", "B", "B", "B", "B", "Re", "Re", "Re", "Re", "Re", "B", "B", "B", "B", "B", "B", "B", "B", "B", "B", "Re", "Re", "Re", "Re", "Re", "B", "B", "B", "B", "B", "B", "B", "B", "B", "B", "Re", "Re", "Re", "Re", "Re", "B", "B", "B", "B", "B", "B", "B", "B", "B", "B", "Cd", "Cd", "Cd", "Cd", "Cd", "Cd", "Cd", "Cd", "Cd", "Cd", "Cd", "Cd", "Cd", "Cd", "Cd", "Cd", "Cd", "Cd", "Cd", "Cd", "Cd", "Cd", "Cd", "Cd", "Cd", "Cd", "Cd", "Cd", "Cd", "Cd", "Cd", "Cd", "Cd", "Cd", "Cd", "Cd", "Cd", "Cd", "Cd", "Cd", "Cd", "Cd", "Cd", "Cd", "Cd", "Cd", "Cd", "Cd", "Cd", "Cd", "Cd", "Cd"], "positions_angstrom": [[-8.69, 9.321, 5.502], [-5.793, 9.321, 5.502], [-2.896, 9.321, 5.502], [0.001, 1.864, 5.502], [-2.896, 1.864, 5.502], [-8.69, 11.529, 5.5], [-5.793, 11.529, 5.5], [-5.793, 4.072, 5.5], [0.002, 4.072, 5.5], [-2.896, 4.072, 5.5], [-8.69, 14.57, 5.502], [-8.69, 7.113, 5.502], [-5.793, 7.113, 5.502], [0.001, 7.113, 5.502], [-2.896, 7.113, 5.502], [-7.242, 13.049, 6.213], [-7.242, 5.592, 6.213], [-4.345, 5.592, 6.213], [1.45, 5.592, 6.213], [-1.448, 5.592, 6.213], [-7.242, 10.831, 6.113], [-4.345, 10.831, 6.113], [-4.345, 3.374, 6.113], [-10.139, 10.831, 6.113], [-1.447, 3.374, 6.113], [-7.242, 7.811, 6.113], [-4.345, 7.811, 6.113], [-1.447, 7.811, 6.113], [-10.139, 7.811, 6.113], [1.45, 7.811, 6.113], [-7.243, 9.321, 7.865], [-4.346, 9.321, 7.865], [-1.448, 9.321, 7.865], [-10.14, 9.321, 7.865], [-1.448, 1.864, 7.865], [-7.243, 11.536, 7.872], [-4.346, 11.536, 7.872], [-4.346, 4.079, 7.872], [1.449, 4.079, 7.872], [-1.448, 4.079, 7.872], [-10.14, 7.106, 7.872], [-7.243, 7.106, 7.872], [-4.346, 7.106, 7.872], [1.449, 7.106, 7.872], [-1.448, 7.106, 7.872], [-8.692, 13.05, 8.704], [-8.692, 5.593, 8.704], [-5.794, 5.593, 8.704], [-0.0, 5.593, 8.704], [-2.897, 5.593, 8.704], [-8.692, 10.827, 8.704], [-5.794, 10.827, 8.704], [-2.897, 10.827, 8.704], [0.0, 3.37, 8.704], [-2.897, 3.37, 8.704], [-8.692, 7.815, 8.704], [-5.794, 7.816, 8.704], [-2.897, 7.816, 8.704], [0.0, 0.358, 8.704], [0.0, 7.816, 8.704], [-8.691, 9.323, 10.407], [-5.793, 9.321, 10.407], [-2.893, 9.318, 10.408], [0.002, 1.862, 10.405], [-2.894, 1.859, 10.408], [-8.691, 11.547, 10.385], [-5.794, 11.546, 10.381], [-5.793, 4.085, 10.379], [-0.0, 4.085, 10.389], [-2.897, 4.084, 10.384], [-8.691, 14.556, 10.388], [-8.69, 7.101, 10.382], [-5.793, 7.1, 10.379], [0.0, 7.094, 10.386], [-2.895, 7.096, 10.382], [-7.238, 13.051, 11.221], [-7.239, 5.592, 11.211], [-4.346, 5.588, 11.214], [1.45, 5.59, 11.232], [-1.451, 5.585, 11.224], [-7.242, 10.841, 11.211], [-4.344, 10.834, 11.205], [-4.346, 3.374, 11.212], [-10.138, 10.838, 11.216], [-1.45, 3.374, 11.216], [-7.241, 7.811, 11.208], [-4.344, 7.807, 11.207], [-1.448, 7.8, 11.215], [-10.138, 7.809, 11.213], [1.447, 7.803, 11.218], [-7.23, 9.332, 12.899], [-4.342, 9.32, 12.897], [-1.454, 9.306, 12.904], [-10.122, 9.326, 12.906], [-1.459, 1.849, 12.911], [-7.242, 11.559, 12.902], [-4.347, 11.546, 12.881], [-4.354, 4.081, 12.893], [1.457, 4.098, 12.916], [-1.459, 4.082, 12.904], [-10.126, 7.096, 12.901], [-7.231, 7.102, 12.887], [-4.34, 7.092, 12.885], [1.445, 7.078, 12.917], [-1.446, 7.076, 12.907], [-8.677, 13.074, 13.705], [-8.672, 5.6, 13.66], [-5.795, 5.594, 13.643], [-0.008, 5.554, 13.709], [-2.913, 5.578, 13.674], [-8.682, 10.87, 13.632], [-5.792, 10.864, 13.621], [-2.904, 10.861, 13.627], [-0.001, 3.374, 13.606], [-2.91, 3.386, 13.645], [-8.677, 7.788, 13.636], [-5.786, 7.778, 13.624], [-2.897, 7.77, 13.63], [0.005, 0.341, 13.605], [-0.006, 7.762, 13.637], [-8.231, 15.212, 15.948], [-9.125, 18.336, 15.948], [-4.028, 11.858, 15.943], [-5.0, 14.528, 15.985], [-6.087, 17.228, 15.723], [-7.237, 20.521, 16.164], [0.361, 8.823, 15.756], [-0.705, 11.541, 16.007], [-1.705, 14.228, 15.941], [-2.987, 16.86, 15.666], [-7.149, 12.283, 16.037], [1.393, 13.877, 16.023], [-2.743, 9.242, 15.669], [-6.733, 14.109, 18.506], [-7.735, 16.987, 18.338], [-2.484, 10.765, 18.344], [-3.577, 13.553, 18.491], [-4.63, 16.359, 18.32], [-5.813, 19.205, 18.462], [-9.856, 14.846, 18.489], [0.708, 10.241, 18.396], [-0.444, 13.095, 18.526], [-1.531, 15.905, 18.336], [-5.618, 11.198, 18.386], [-8.936, 19.963, 18.542], [-1.332, 8.02, 18.392], [-8.115, 15.358, 21.019], [-9.23, 18.226, 21.019], [-3.881, 11.916, 21.019], [-4.995, 14.784, 21.019], [-6.11, 17.652, 21.019], [-7.224, 20.52, 21.019], [0.354, 8.474, 21.019], [-0.761, 11.342, 21.019], [-1.875, 14.21, 21.019], [-2.99, 17.078, 21.019], [-7.001, 12.49, 21.019], [1.245, 13.637, 21.019], [-2.767, 9.048, 21.019], [-6.704, 14.21, 23.804], [-7.818, 17.078, 23.804], [-2.47, 10.769, 23.804], [-3.584, 13.637, 23.804], [-4.698, 16.505, 23.804], [-5.812, 19.373, 23.804], [-9.824, 14.784, 23.804], [0.651, 10.195, 23.804], [-0.464, 13.063, 23.804], [-1.578, 15.931, 23.804], [-5.59, 11.342, 23.804], [-8.933, 19.946, 23.804], [-1.355, 7.901, 23.804]]}, "structure_relaxed_by_DFT": {"cell_angstrom": [[2.897, 7.457, 0.0], [-11.589, 7.457, 0.0], [0.0, 0.0, 29.304]], "elements": ["Re", "Re", "Re", "Re", "Re", "B", "B", "B", "B", "B", "B", "B", "B", "B", "B", "Re", "Re", "Re", "Re", "Re", "B", "B", "B", "B", "B", "B", "B", "B", "B", "B", "Re", "Re", "Re", "Re", "Re", "B", "B", "B", "B", "B", "B", "B", "B", "B", "B", "Re", "Re", "Re", "Re", "Re", "B", "B", "B", "B", "B", "B", "B", "B", "B", "B", "Re", "Re", "Re", "Re", "Re", "B", "B", "B", "B", "B", "B", "B", "B", "B", "B", "Re", "Re", "Re", "Re", "Re", "B", "B", "B", "B", "B", "B", "B", "B", "B", "B", "Re", "Re", "Re", "Re", "Re", "B", "B", "B", "B", "B", "B", "B", "B", "B", "B", "Re", "Re", "Re", "Re", "Re", "B", "B", "B", "B", "B", "B", "B", "B", "B", "B", "Cd", "Cd", "Cd", "Cd", "Cd", "Cd", "Cd", "Cd", "Cd", "Cd", "Cd", "Cd", "Cd", "Cd", "Cd", "Cd", "Cd", "Cd", "Cd", "Cd", "Cd", "Cd", "Cd", "Cd", "Cd", "Cd", "Cd", "Cd", "Cd", "Cd", "Cd", "Cd", "Cd", "Cd", "Cd", "Cd", "Cd", "Cd", "Cd", "Cd", "Cd", "Cd", "Cd", "Cd", "Cd", "Cd", "Cd", "Cd", "Cd", "Cd", "Cd", "Cd"], "positions_angstrom": [[-8.69, 9.321, 5.502], [-5.793, 9.321, 5.502], [-2.896, 9.321, 5.502], [0.001, 1.864, 5.502], [-2.896, 1.864, 5.502], [-8.69, 11.529, 5.5], [-5.793, 11.529, 5.5], [-5.793, 4.072, 5.5], [0.002, 4.072, 5.5], [-2.896, 4.072, 5.5], [-8.69, 14.57, 5.502], [-8.69, 7.113, 5.502], [-5.793, 7.113, 5.502], [0.001, 7.113, 5.502], [-2.896, 7.113, 5.502], [-7.242, 13.049, 6.213], [-7.242, 5.592, 6.213], [-4.345, 5.592, 6.213], [1.45, 5.592, 6.213], [-1.448, 5.592, 6.213], [-7.242, 10.831, 6.113], [-4.345, 10.831, 6.113], [-4.345, 3.374, 6.113], [-10.139, 10.831, 6.113], [-1.447, 3.374, 6.113], [-7.242, 7.811, 6.113], [-4.345, 7.811, 6.113], [-1.447, 7.811, 6.113], [-10.139, 7.811, 6.113], [1.45, 7.811, 6.113], [-7.243, 9.321, 7.865], [-4.346, 9.321, 7.865], [-1.448, 9.321, 7.865], [-10.14, 9.321, 7.865], [-1.448, 1.864, 7.865], [-7.243, 11.536, 7.872], [-4.346, 11.536, 7.872], [-4.346, 4.079, 7.872], [1.449, 4.079, 7.872], [-1.448, 4.079, 7.872], [-10.14, 7.106, 7.872], [-7.243, 7.106, 7.872], [-4.346, 7.106, 7.872], [1.449, 7.106, 7.872], [-1.448, 7.106, 7.872], [-8.692, 13.05, 8.704], [-8.692, 5.593, 8.704], [-5.794, 5.593, 8.704], [0.0, 5.593, 8.704], [-2.897, 5.593, 8.704], [-8.692, 10.827, 8.704], [-5.794, 10.827, 8.704], [-2.897, 10.827, 8.704], [0.0, 3.37, 8.704], [-2.897, 3.37, 8.704], [-8.692, 7.815, 8.704], [-5.794, 7.816, 8.704], [-2.897, 7.816, 8.704], [0.0, 0.358, 8.704], [0.0, 7.816, 8.704], [-8.691, 9.325, 10.419], [-5.794, 9.323, 10.418], [-2.896, 9.321, 10.42], [-0.001, 1.864, 10.423], [-2.898, 1.861, 10.422], [-8.692, 11.55, 10.383], [-5.795, 11.549, 10.378], [-5.795, 4.089, 10.377], [-0.002, 4.09, 10.385], [-2.9, 4.087, 10.38], [-8.692, 14.552, 10.385], [-8.689, 7.099, 10.378], [-5.792, 7.098, 10.377], [-0.0, 7.092, 10.384], [-2.895, 7.095, 10.38], [-7.238, 13.055, 11.229], [-7.241, 5.596, 11.222], [-4.347, 5.592, 11.225], [1.448, 5.592, 11.24], [-1.454, 5.589, 11.233], [-7.242, 10.839, 11.22], [-4.346, 10.835, 11.216], [-4.347, 3.374, 11.22], [-10.139, 10.834, 11.222], [-1.452, 3.372, 11.221], [-7.24, 7.814, 11.215], [-4.344, 7.81, 11.217], [-1.449, 7.805, 11.226], [-10.137, 7.813, 11.218], [1.446, 7.808, 11.227], [-7.229, 9.333, 12.896], [-4.343, 9.326, 12.898], [-1.456, 9.314, 12.906], [-10.124, 9.327, 12.904], [-1.459, 1.852, 12.911], [-7.239, 11.566, 12.918], [-4.349, 11.555, 12.903], [-4.359, 4.089, 12.908], [1.454, 4.102, 12.928], [-1.468, 4.086, 12.915], [-10.125, 7.096, 12.915], [-7.231, 7.105, 12.905], [-4.34, 7.096, 12.905], [1.442, 7.076, 12.934], [-1.447, 7.079, 12.925], [-8.679, 13.074, 13.67], [-8.678, 5.611, 13.642], [-5.797, 5.599, 13.621], [-0.012, 5.555, 13.675], [-2.913, 5.582, 13.653], [-8.685, 10.863, 13.612], [-5.792, 10.867, 13.616], [-2.904, 10.863, 13.629], [-0.005, 3.382, 13.595], [-2.914, 3.394, 13.64], [-8.678, 7.794, 13.636], [-5.789, 7.789, 13.629], [-2.895, 7.781, 13.628], [0.005, 0.34, 13.597], [-0.001, 7.773, 13.635], [-8.217, 15.229, 15.928], [-9.268, 18.401, 15.911], [-4.035, 11.867, 15.936], [-5.024, 14.57, 15.978], [-6.138, 17.292, 15.74], [-7.241, 20.51, 16.125], [0.323, 8.822, 15.752], [-0.804, 11.543, 15.974], [-1.758, 14.266, 15.924], [-3.014, 16.906, 15.666], [-7.152, 12.241, 16.007], [1.37, 13.92, 15.986], [-2.768, 9.232, 15.669], [-6.732, 14.115, 18.46], [-7.777, 17.024, 18.313], [-2.464, 10.756, 18.352], [-3.587, 13.556, 18.463], [-4.662, 16.39, 18.319], [-5.824, 19.249, 18.45], [-9.851, 14.832, 18.44], [0.692, 10.237, 18.367], [-0.462, 13.096, 18.478], [-1.559, 15.91, 18.332], [-5.599, 11.226, 18.397], [-8.954, 19.968, 18.483], [-1.339, 7.993, 18.392], [-8.103, 15.33, 20.925], [-9.217, 18.198, 20.925], [-3.868, 11.889, 20.925], [-4.983, 14.757, 20.925], [-6.097, 17.625, 20.925], [-7.211, 20.493, 20.925], [0.366, 8.447, 20.925], [-0.748, 11.315, 20.925], [-1.863, 14.183, 20.925], [-2.977, 17.051, 20.925], [-6.988, 12.462, 20.925], [1.257, 13.609, 20.925], [-2.754, 9.02, 20.925], [-6.691, 14.183, 23.711], [-7.806, 17.051, 23.711], [-2.457, 10.741, 23.711], [-3.571, 13.61, 23.711], [-4.686, 16.478, 23.711], [-5.8, 19.346, 23.711], [-9.812, 14.757, 23.711], [0.663, 10.168, 23.711], [-0.451, 13.036, 23.711], [-1.566, 15.904, 23.711], [-5.577, 11.315, 23.711], [-8.92, 19.919, 23.711], [-1.343, 7.873, 23.711]]}, "work_of_adhesion_is_capped": "The calculated work to part is larger than the metal's own work of cohesion, so the work of adhesion is the latter. The work to part is the interface's, and a margin of under about 0.1 J/m² doesn't settle which would break first.", "run_times": ["search of a film's placings with PET-MAD (172 atoms): 145 s on 16 vCPUs (AMD EPYC).", "r²SCAN+rVV10 relaxation of a slab, 5 runs (52 to 172 atoms): 91 to 359 s each on 16 vCPUs (AMD EPYC, Intel Xeon)."]}